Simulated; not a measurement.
{"formula": "Y4MgRu2Cu", "space_group": "R-3m", "property": "plasma frequency and Fermi velocity", "method": {"name": "r²SCAN", "program": "The DFT code and BoltzTraP2 26.3.1", "known_error": "In our tests on 28 metals, its plasma frequencies missed the measured ones by 13% in the median and were mostly too high, most of all in the magnets Fe and FeSn, at 1.7 and 2.6 times the measured."}, "notes": ["BoltzTraP2 interpolated the bands from 132 irreducible k-points. The sums over the Fermi surface are at 300 K, without spin–orbit coupling. The plasma frequency is Drude's, unscreened. All electrons are taken to have one mean free path λ, which isn't calculated. Correlations that make electrons heavier are left out."], "values": {"plasma_frequency_eV": 4.29, "rms_fermi_velocity_1e5_m_per_s": 4.63, "resistivity_times_mean_free_path_1e-16_ohm_m2": 13.1, "lowest_plasma_frequency_eV": 4.17, "highest_plasma_frequency_eV": 4.35, "resistivity_times_mean_free_path_along_best_axis_1e-16_ohm_m2": 12.6, "resistivity_times_mean_free_path_along_worst_axis_1e-16_ohm_m2": 14.1}, "structure": {"cell": {"a": 4.928, "c": 24.198}, "sites": [["Y", "6c", 0, 0, 0.1289], ["Y", "6c", 0, 0, 0.3796], ["Mg", "3a", 0, 0, 0], ["Ru", "6c", 0, 0, 0.252], ["Cu", "3b", 0, 0, 0.5]], "relaxed_in": "r²SCAN", "starting_structure": "a calculated one from the Alexandria database"}, "ground_state": {"method": "r²SCAN", "program": "dft", "energy_above_hull_meV_per_atom": 50, "magnetic_order": "none"}, "notes_on_the_results": {"notes": ["The plasma frequency is 4.35 eV in the ab plane and 4.17 along c, with a root mean square of 4.29. On their own k-mesh, these sums have 0.70 states per eV and atom at the Fermi level.", "The resistivity times λ is 12.6 × 10⁻¹⁶ Ω m² in the ab plane and 14.1 along c, with a harmonic mean of 13.1."]}, "run_times": {"this_property": ["r²SCAN single point with band energies, 2 runs (8 atoms, 256 k-points): 17 s (bands at 58 k-points) and 25 s (bands at 132 k-points) on 4 vCPUs (AMD EPYC).", "r²SCAN single point with band energies (8 atoms, 256 k-points, bands at 320 k-points): 13 s on 16 vCPUs (AMD EPYC).", "BoltzTraP2, band interpolation and Boltzmann transport, 2 runs (8 atoms, 4 bands): 3 s (132 irreducible k-points) and 4 s (58 irreducible k-points) on 4 vCPUs (AMD EPYC).", "Together these used 6.7 vCPU-minutes."]}}